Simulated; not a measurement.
{"series": "Capture at the levels of Ir_Zn in wurtzite ZnO", "what_changes": "the charge", "about": "These values are gathered from the members' own records, and the series may have further members that aren't given here. A pair of members is compared in the methods that have both. The methods disagree on it if two put it in opposite orders, each by more than any stated margin, and it's otherwise too close to tell if one is within that margin. Signs are counted likewise. A percentage is null where the mean size is within the margin. Agreement between methods doesn't show that they're right.", "quantities": [{"quantity": "the level above the valence band, in eV", "methods_and_checks": ["DFT, in supercells of 120 to 224 sites, with the screened hybrid HSE06, r²SCAN with 1/ε∞ of exact exchange (DD-r²SCAN), the middle-range hybrid HISS and plain r²SCAN. Each has its own band edges and its own curves, along the line between the two charges' minima. A small v is a vacancy. HSE06's levels passed their lab check, missing 55 measured ones, mostly in Si, Ge and GaN, by 0.13 eV on average (10% of the gap), while HISS's and r²SCAN's failed it. HSE06's differences within a host missed by 0.14 eV, nearly their own mean size, its only three in oxides were about 0.4 eV too shallow, and no gate oxide or silicon nitride was checked."], "members": [{"member": "(+3/+2)", "note": "It's outside the gap in r²SCAN.", "DD-r²SCAN": 1.01, "HISS": 1.01, "r²SCAN": -0.05}, {"member": "(+2/+1)", "HSE06": 1.51, "DD-r²SCAN": 1.8, "HISS": 1.82}, {"member": "(+1/0)", "note": "Its own record has further notes. It's outside the gap in r²SCAN.", "HSE06": 2.33, "DD-r²SCAN": 2.56, "HISS": 2.75}]}, {"quantity": "the mean of the two charges' relaxation energies, in eV", "methods_and_checks": ["DFT, in supercells of 120 to 224 sites, with the screened hybrid HSE06, r²SCAN with 1/ε∞ of exact exchange (DD-r²SCAN), the middle-range hybrid HISS and plain r²SCAN. Each has its own band edges and its own curves, along the line between the two charges' minima. A small v is a vacancy. These missed their lab check: 20 in HSE06, mostly in GaN, were too large by 0.17 eV on average (53% of their mean), as an offset and not a factor, though changes within a host were good to 28%."], "members": [{"member": "(+3/+2)", "HSE06": 1.14, "DD-r²SCAN": 1.19, "HISS": 1.28, "r²SCAN": 0.87}, {"member": "(+2/+1)", "note": "r²SCAN's rests on an extended curve.", "HSE06": 1.06, "DD-r²SCAN": 1.11, "HISS": 1.17}, {"member": "(+1/0)", "note": "Its own record has further notes. HSE06's, DD-r²SCAN's and HISS's rest on an extended curve.", "HSE06": 1.77, "HISS": 2.01}]}, {"quantity": "the classical barrier to capturing an electron, in eV, where the level is in the gap and the curves give one under 2.5", "methods_and_checks": ["DFT, in supercells of 120 to 224 sites, with the screened hybrid HSE06, r²SCAN with 1/ε∞ of exact exchange (DD-r²SCAN), the middle-range hybrid HISS and plain r²SCAN. Each has its own band edges and its own curves, along the line between the two charges' minima. A small v is a vacancy. These missed their lab check: half of 16 in HSE06 were 0.12 to 2.3 eV where the measured activation energy is under 0.09, so a high one doesn't show that the real capture is slow."], "members": [{"member": "(+3/+2)", "note": "HSE06's, DD-r²SCAN's and HISS's rest on an extended curve.", "HSE06": 0.08}, {"member": "(+2/+1)", "note": "DD-r²SCAN's and r²SCAN's rest on an extended curve.", "HSE06": 0.0, "DD-r²SCAN": 0.05, "HISS": 0.04, "r²SCAN": 0.04}, {"member": "(+1/0)", "note": "Its own record has further notes. DD-r²SCAN's rests on an extended curve."}]}, {"quantity": "the classical barrier to capturing a hole, in eV, where the level is in the gap and the curves give one under 2.5", "methods_and_checks": ["DFT, in supercells of 120 to 224 sites, with the screened hybrid HSE06, r²SCAN with 1/ε∞ of exact exchange (DD-r²SCAN), the middle-range hybrid HISS and plain r²SCAN. Each has its own band edges and its own curves, along the line between the two charges' minima. A small v is a vacancy. These missed their lab check: half of 16 in HSE06 were 0.12 to 2.3 eV where the measured activation energy is under 0.09, so a high one doesn't show that the real capture is slow."], "members": [{"member": "(+3/+2)", "HSE06": 0.04, "DD-r²SCAN": 0.0, "HISS": 0.01}, {"member": "(+2/+1)", "note": "DD-r²SCAN's and HISS's rest on an extended curve.", "HSE06": 0.07, "HISS": 0.09, "r²SCAN": 0.01}, {"member": "(+1/0)", "note": "Its own record has further notes. HSE06's, DD-r²SCAN's and HISS's rest on an extended curve."}]}]}